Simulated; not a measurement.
{"formula": "Li4Dy3BiS8", "space_group": "R-3m", "property": "electric field gradients and quadrupole couplings", "method": {"name": "r²SCAN", "program": "our DFT code", "known_error": "In our tests on 74 crystals, 83 quadrupole couplings of various elements lay typically 10% from the measured ones, and within 25% four times in five, though small ones can be far off."}, "notes": ["The gradients are for atoms at rest. Vzz is the tensor's principal value of largest size. A coupling is the size of eQVzz/h, for the isotope's tabulated quadrupole moment Q (Stone, IAEA, INDC(NDS)-0833, 2021, and for Bi arXiv:2503.19488). A site's number counts its element's sites in the structure's order. The gradients are calculated with harder PAW data than usual, which can change the gradients at elements other than Bi by about a tenth.", "Spin–orbit coupling is left out, which can move the gradients at and beside Bi. In our tests it moved some heavy elements' by next to nothing, and Bi's in Bi₂Se₃ by over half.", "Any hyperfine field from the 4f moments of Dy is left out.", "The remaining notes are on the crystal's structure and ground state.", "Dy is calculated as trivalent, with its 4f electrons held in the core, so their moment and levels are left out. Its PAW file is pslibrary's, regenerated with an added f projector that was set by agreement with VASP.", "Without spin–orbit coupling, the gap in r²SCAN of a compound of Pb, Bi or Po can be far wider than the real one, as it is in PbTe and Bi₂Te₃.", "With spin–orbit coupling a gap in r²SCAN is usually too narrow, so it needn't be nearer the real one than the gap without.", "The ground state's values with spin–orbit coupling are our DFT code's without it, plus the changes that VASP finds in r²SCAN, since our DFT code can't add it with our PAW files that hold 4f electrons in the core."], "caution": "The crystal's structure or ground state is in some doubt; see the notes after the results.", "structure": {"cell": {"a": 7.851, "c": 18.594}, "sites": [["Li", "3a", 0, 0, 0], ["Li", "9e", 0.5, 0, 0], ["Dy", "9d", 0.5, 0, 0.5], ["Bi", "3b", 0, 0, 0.5], ["S", "6c", 0, 0, 0.2493], ["S", "18h", 0.1635, 0.8365, 0.0824]], "relaxed_in": "r²SCAN", "starting_structure": "a calculated one from the Alexandria database"}, "values": {"sites": {"Li1": {"Vzz_1e21_V_per_m2": 0.013, "asymmetry": 0.0, "isotope": "7Li", "quadrupole_coupling_size_MHz": 0.013, "highest_NQR_line_MHz": 0.006}, "Li2": {"Vzz_1e21_V_per_m2": 0.02, "asymmetry": 0.37, "isotope": "7Li", "quadrupole_coupling_size_MHz": 0.02, "highest_NQR_line_MHz": 0.01}, "Dy": {"Vzz_1e21_V_per_m2": null}, "Bi": {"Vzz_1e21_V_per_m2": -1.69, "asymmetry": 0.0, "Vzz_axis": "along c", "isotope": "209Bi", "quadrupole_coupling_size_MHz": 17.3, "highest_NQR_line_MHz": 2.88}, "S1": {"Vzz_1e21_V_per_m2": -0.52, "asymmetry": 0.0, "isotope": "33S", "quadrupole_coupling_size_MHz": 0.878, "highest_NQR_line_MHz": 0.439}, "S2": {"Vzz_1e21_V_per_m2": 5.3, "asymmetry": 0.09, "isotope": "33S", "quadrupole_coupling_size_MHz": 8.89, "highest_NQR_line_MHz": 4.45}}}, "ground_state": {"method": "r²SCAN", "program": "our DFT code", "energy_above_hull_meV_per_atom": 3, "magnetic_order_without_4f_moments": "none"}, "notes_on_the_results": {"notes": ["In 10²¹ V/m², Vzz comes out as −1.87 (asymmetry 0.76) at Dy. That isn't given as a value, since the 4f electrons are frozen as a round shell, which leaves out their own gradient.", "By Löwdin's projections, Bi's p orbital along the axis of Vzz holds 0.71 electrons, and the two across it 0.70 each on average. These counts move charge from anions to cations, so they compare only between sites with like neighbours, and to about 0.03 electron. In our tests an imbalance of under 0.2 electron followed the gradient poorly.", "The remaining notes are on the crystal's structure and ground state.", "The ground state's band edges weren't searched for again with spin–orbit coupling, so its gap with that may be too wide."]}, "run_times": {"this_property": ["Our DFT code, r²SCAN single point with electric field gradients (16 atoms, 5×5×5 k-mesh, 800 eV cutoff): 37 s on 4 vCPUs (Intel Xeon).", "Our DFT code, r²SCAN single point (16 atoms, 5×5×5 k-mesh): 27 s on 4 vCPUs (Intel Xeon).", "Together these used 4.3 vCPU-minutes."]}}